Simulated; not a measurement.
{"formula": "BiGaAl2Se6", "space_group": "C2/c", "property": "electric field gradients and quadrupole couplings", "method": {"name": "r²SCAN+rVV10", "program": "dft", "known_error": "In our tests on 74 crystals, 83 quadrupole couplings of various elements lay typically 10% from the measured ones, and within 25% four times in five, though small ones can be far off."}, "notes": ["The gradients are for atoms at rest. Vzz is the tensor's principal value of largest size. A coupling is the size of eQVzz/h, for the isotope's tabulated quadrupole moment Q (Stone, IAEA, INDC(NDS)-0833, 2021, and for Bi arXiv:2503.19488). A site's number counts its element's sites in the structure's order. The gradients are calculated with harder PAW data than usual, which can change the gradients at elements other than Bi by about a tenth.", "Spin–orbit coupling is left out, which can move the gradients at and beside Bi. In our tests it moved some heavy elements' by next to nothing, and Bi's in Bi₂Se₃ by over half.", "The remaining notes are on the crystal's structure and ground state.", "Without spin–orbit coupling, the gap in r²SCAN+rVV10 of a compound of Pb, Bi or Po can be far wider than the real one, as it is in PbTe and Bi₂Te₃.", "With spin–orbit coupling a gap in r²SCAN+rVV10 is usually too narrow, so it needn't be nearer the real one than the gap without."], "caution": "Some of these results are doubtful; see the notes after them.", "values": {"sites": {"Bi": {"Vzz_1e21_V_per_m2": 10.7, "asymmetry": 0.27, "Vzz_axis": "at 46° to its shortest bond (to Se)", "isotope": "209Bi", "quadrupole_coupling_size_MHz": 109, "highest_NQR_line_MHz": 18.1}, "Ga": {"Vzz_1e21_V_per_m2": -3.38, "asymmetry": 0.59, "isotope": "69Ga", "quadrupole_coupling_size_MHz": 14.0, "highest_NQR_line_MHz": 7.38}, "Al": {"Vzz_1e21_V_per_m2": -2.32, "asymmetry": 0.31, "isotope": "27Al", "quadrupole_coupling_size_MHz": 8.23, "highest_NQR_line_MHz": 2.42}, "Se1": {"Vzz_1e21_V_per_m2": 9.47, "asymmetry": 0.99}, "Se2": {"Vzz_1e21_V_per_m2": -16.7, "asymmetry": 0.97}, "Se3": {"Vzz_1e21_V_per_m2": -10.5, "asymmetry": 0.26}}}, "structure": {"cell": {"a": 13.541, "b": 12.949, "c": 6.958, "beta": 112.06}, "sites": [["Bi", "4e", 0, 0.09, 0.25], ["Ga", "4e", 0, 0.8203, 0.25], ["Al", "8f", 0.0723, 0.413, 0.1248], ["Se", "8f", 0.1221, 0.4277, 0.5018], ["Se", "8f", 0.1274, 0.2503, 0.0683], ["Se", "8f", 0.129, 0.0663, 0.6891]], "relaxed_in": "r²SCAN+rVV10", "starting_structure": "a calculated one from the Alexandria database"}, "ground_state": {"method": "r²SCAN+rVV10", "program": "dft", "energy_above_hull_meV_per_atom": 60, "magnetic_order": "none"}, "notes_on_the_results": {"notes": ["By Löwdin's projections, Bi's p orbital along the axis of Vzz holds 0.73 electrons, and the two across it 0.76 each on average. These counts move charge from anions to cations, so they compare only between sites with like neighbours, and to about 0.03 electron. In our tests an imbalance of under 0.2 electron followed the gradient poorly.", "Where the asymmetry is near 1, Vzz's sign and axis say little."]}, "run_times": {"this_property": ["r²SCAN+rVV10 single point with electric field gradients (20 atoms, 75 k-points, 800 eV cutoff): 73 s on 16 vCPUs (AMD EPYC).", "r²SCAN+rVV10 single point (20 atoms, 75 k-points): 37 s on 16 vCPUs (Intel Xeon).", "Together these used 29 vCPU-minutes."]}}